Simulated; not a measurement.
{"formula": "Ca4Pd2AgAu", "space_group": "R-3m", "property": "relaxed structure and formation energy", "method": {"name": "r²SCAN", "program": "dft", "known_error": "On alloys and other crystals with few anions or none in our tests, it missed measured formation enthalpies by 0.05 eV per atom and volumes by 1.5% on average. Its competing phases and elements may have used any of our builds. Put on one zero, their energies agreed within 0.13 meV per atom in nine of ten, but about one magnetic run in fifty ended in another state."}, "notes": ["A learned potential took the relaxation's first steps, and DFT finished it. No distortion of lower symmetry was looked for, except any that an order of spins or orbitals brings, so the crystal may be unstable against one.", "The values with spin–orbit coupling rest on a further run, with no atom moved. All the others leave it out.", "The hull is built from a list of measured and predicted phases of these elements, in the same method. Most of those were relaxed by a learned potential and then loosely by DFT, which in a few left the potential's cell as it was.", "In our tests the cohesive energies of 22 transition metals missed by 0.4 eV per atom on average, and a compound carries its elements' errors in proportion.", "The states at the Fermi level are averaged over about 0.1 eV.", "A label such as Ca1 counts that element's sites, in the structure's order.", "Our list of phases has no other structure of this formula, so none was compared."], "values": {"formation_energy_eV_per_atom": -0.615, "energy_above_hull_meV_per_atom": 31, "cohesive_energy_eV_per_atom": 3.47, "band_gap_eV": 0.0, "states_at_fermi_level_per_eV_per_atom": 0.47, "unenhanced_sommerfeld_coefficient_mJ_per_K2_per_mol_of_atoms": 1.1, "density_g_per_cm3": 6.15, "volume_Å3_per_atom": 22.9, "magnetic_order": "none", "formation_energy_with_spin_orbit_eV_per_atom": -0.615, "band_gap_with_spin_orbit_eV": 0.0, "states_at_fermi_level_with_spin_orbit_per_eV_per_atom": 0.48, "dimensions_of_bonding": 3, "is_polar": false, "nearest_neighbours_Å": {"Ca–Au": 3.05, "Ca–Pd": 3.06, "Ca–Ag": 3.11}, "neighbours": {"Ca1": "3 Au at 3.09 Å, 4 Pd (1 at 3.12 and 3 at 3.14 Å), 1 Ag at 3.13 Å and 6 Ca (3 at 3.53 and 3 at 3.58 Å)", "Ca2": "1 Au at 3.05 Å, 4 Pd (1 at 3.06 and 3 at 3.07 Å), 3 Ag at 3.11 Å and 6 Ca (3 at 3.58 and 3 at 3.62 Å)", "Pd": "8 Ca at 3.06 to 3.14 Å, 3 Ag at 3.54 Å and 3 Au at 3.62 Å", "Ag": "8 Ca (6 at 3.11 and 2 at 3.13 Å) and 6 Pd at 3.54 Å", "Au": "8 Ca (2 at 3.05 and 6 at 3.09 Å) and 6 Pd at 3.62 Å"}, "lowest_mixture_of_other_formulas": [{"formula": "Ca2PdAg", "space_group": "P2_1/m", "share_of_atoms": 0.5, "formation_energy_eV_per_atom": -0.508, "structure_is_from": "Alexandria"}, {"formula": "Ca2PdAu", "space_group": "P2_1/m", "share_of_atoms": 0.5, "formation_energy_eV_per_atom": -0.785, "structure_is_from": "Alexandria"}], "energy_above_that_mixture_meV_per_atom": 31}, "structure": {"cell": {"a": 5.064, "c": 24.746}, "sites": [["Ca", "6c", 0, 0, 0.1266], ["Ca", "6c", 0, 0, 0.3766], ["Pd", "6c", 0, 0, 0.2528], ["Ag", "3a", 0, 0, 0], ["Au", "3b", 0, 0, 0.5]], "relaxed_in": "r²SCAN", "before_relaxation": {"source": "a calculated one from the Alexandria database", "space_group": "R-3m", "cell": {"a": 5.107, "c": 24.935}, "sites": [["Ca", "6c", 0, 0, 0.1265], ["Ca", "6c", 0, 0, 0.3765], ["Pd", "6c", 0, 0, 0.2524], ["Ag", "3a", 0, 0, 0], ["Au", "3b", 0, 0, 0.5]]}}, "notes_on_the_results": {"notes": ["The formation energy is relative to fcc Ca, fcc Pd (ferromagnetic in r²SCAN, unlike the real metal; the moments lower that metal by about 10 meV per Pd atom), fcc Ag and fcc Au.", "No lower state came from starting with parallel or opposed spins."]}, "run_times": {"relaxation_and_ground_state": ["The learned potential PET-MAD, first guess at the structure, which DFT may not use (8 atoms): 9 s on 4 vCPUs (Intel Xeon).", "r²SCAN single point, 11 runs: from 7 s (8 atoms, 196 k-points, light settings) to 31 s (16 atoms, 98 k-points, spin-polarised, light settings) on 4 vCPUs (AMD EPYC), summing to 3.0 min.", "r²SCAN relaxation (8 atoms, 242 k-points, 4 steps): 13 s on 16 vCPUs (AMD EPYC).", "r²SCAN single point with band energies (8 atoms, 256 k-points, bands at 150 k-points): 11 s on 16 vCPUs (AMD EPYC).", "r²SCAN single point with density of states (8 atoms, 108 k-points, 864-point k-mesh for the density of states): 26 s on 4 vCPUs (Intel Xeon).", "r²SCAN+SOC single point with density of states (8 atoms, 108 k-points, 864-point k-mesh for the density of states): 27 s on 16 vCPUs (AMD EPYC).", "Together these used 28 vCPU-minutes."]}}